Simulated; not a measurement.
{"formula": "Fr2LiRh3F12", "space_group": "R-3m", "property": "spin–orbit splittings at the band edges", "method": {"name": "r²SCAN with spin–orbit coupling", "program": "dft", "known_error": "In our tests on 11 semiconductors with no atom heavier than tellurium, r²SCAN's split-off energies were typically 5% under the measured ones (in Carrier and Wei, arXiv:cond-mat/0403409), while its gaps are usually too narrow, and its spin splittings have had only one test against measurement (Sakano et al., arXiv:1205.3005)."}, "notes": ["The bands, and so the gap, were made self-consistent with spin–orbit coupling, with no atom moved.", "The crystal has an inversion, which with time reversal keeps every level twofold, so no band's spins are split.", "Coordinates of k are in the reciprocal axes of the conventional cell.", "The remaining notes are on the crystal's structure and ground state.", "Nearly all the compounds of Fr from which the hull is built are copies of like elements' compounds, so a missing competing phase is likelier than usual.", "In our tests on compounds of Rh, Ir, Pd, Pt or Au with oxygen or a halogen, the gap in r²SCAN was typically 30 to 50% narrower than HSE06's, which may itself be too wide."], "structure": {"cell": {"a": 7.295, "c": 18.404}, "sites": [["Fr", "6c", 0, 0, 0.3665], ["Li", "3a", 0, 0, 0], ["Rh", "9d", 0.5, 0, 0.5], ["F", "18h", 0.1323, 0.8677, 0.9373], ["F", "18h", 0.1348, 0.8652, 0.1913]], "relaxed_in": "r²SCAN", "starting_structure": "a guess, made by putting other elements into another crystal's structure, with its cell estimated from like compounds, by learned potentials and a fit to DFT's volumes"}, "values": {"r²SCAN_gap_without_the_coupling_eV": 1.56, "r²SCAN_gap_with_the_coupling_eV": 1.47, "valence_top_at": "zone-boundary point k = (0, 0, 1.5)", "conduction_bottom_at": "zone-boundary point k = (0, 0, 1.5)", "valence_spin_splitting_meV": 0, "valence_spin_splitting_coefficient_α_eV_Å": 0, "conduction_spin_splitting_meV": 0, "conduction_spin_splitting_coefficient_α_eV_Å": 0}, "ground_state": {"method": "r²SCAN", "program": "dft", "energy_above_hull_meV_per_atom": 0, "magnetic_order": "none"}, "notes_on_the_results": {"notes": ["Without the coupling, the valence edge at Γ has three levels within 101 meV. With it, the second pair of levels there lies 110 meV lower than the first, and the third 161 meV lower. The closest fit to one threefold level has a split-off energy of 100 meV, with the reverse of the coupling's sign in p orbitals. That doesn't count as a value, since without the coupling another level lies only 226 meV beyond them, and may be among those pairs.", "Without the coupling, the conduction edge isn't a threefold level that lies clear of the other bands, so it gets no split-off energy."]}, "run_times": {"this_property": ["r²SCAN+SOC single point with band energies (18 atoms, 50 k-points, with a search for the band edges over many further k-points): 2.0 min on 16 vCPUs (Intel Xeon)."]}}